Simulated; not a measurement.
{"property": "how strain changes a hop's barrier", "host": "zircon-type ZrSiO4", "formula": "ZrSiO4", "defect": "an interstitial W", "symbol": "W_i", "method": "Plane-wave PAW DFT, in a supercell of 180 sites with one k-point away from Γ, Gaussian smearing of 0.01 eV and no symmetry, at 0 K and without vibrations, dispersion or spin–orbit coupling. The starts are the lowest form and the highest saddle of the lowest path for long-range travel that a search with elastic bands had found in r²SCAN, without strain and with an older build. r²SCAN relaxed the atoms to 0.005 eV/Å without strain, and to 0.01 at each strain of the series. The saddle, to twice those forces, came from a minimum-mode search that tested its curvature and order once but not its ends, and was mostly followed by relaxations across that mode and our own Newton steps along it. HSE06 and PBEsol each moved the atoms again, without strain. Each method has its own lattice and elastic constants, and its cutoff's middle is 570 eV in r²SCAN, 510 eV in HSE06 and 510 eV in PBEsol. Each relaxed cell was searched for lower electronic states, with an open shell's net spin held. A strained one starts from the unstrained structure and magnetic order, so another form may come lower under strain. Dipoles come from the stress less the perfect supercell's, averaged over the defect's own symmetry. Charged formation energies have Kumagai and Oba's correction, with r²SCAN's static permittivity and its slope in the strain. Their dipoles take the band edge's own slope, in place of the program's estimated offset. A barrier is a plain difference of energies.", "known_error": "This kind missed its check against measurements. The main methods missed five measured migration volumes, all small, by 93% of their mean size on average. Only one was in a host with a gap, germanium, where r²SCAN has the right sign but over twice the size. No saddle's anisotropy was checked. A migration volume can depend on the supercell's size, mostly in oxides and Ge. In r²SCAN a larger supercell changed 13 of 77 migration volumes by over 10% and 0.5 Å³, with a median of 19% among those. Ten of them were among the 32 in oxides, and two among the five in Ge.", "definitions": "Strain and stress are positive in tension. The conventional cell's a lies along x and its b in the plane of x and y, and tensors are listed as xx, yy, zz, yz, xz and xy. The elastic dipole is minus the formation energy's slope in the strain, with the atoms' chemical potentials fixed. The relaxation volume is that energy's slope in the pressure, where 1 Å³ is 6.24 meV/GPa. It's the crystal's change of volume at a fixed number of sites. An atom's listed neighbours are only its nearest, and may leave out bonds that are over about a tenth longer. A charged defect's values depend on where its electrons go, and have the Fermi level tied to the valence band's top unless they name the conduction band. Where a strain splits either edge, dipoles and slopes take its mean. The barrier is the saddle's energy over the lowest form's, which needn't lie beside it, and leaves out the defect's formation. The migration dipole is the saddle's less the mean over the lowest form's orientations, and a positive migration volume means that pressure raises the barrier. Under biaxial strain the crystal is a film on the named plane with a free face, and under uniaxial stress a bar along the named direction with free sides, both by linear elasticity. Slopes are for the printed orientation under each equivalent plane or direction. The series takes at each sign the one that lowers the energy most, as if the defect could turn, and does so for the form and the saddle separately, so it gives the easiest copy of this hop, which needn't be enough for long-range travel. The barrier's slopes hold only while a strain splits the lowest form's orientations by less than kT.", "notes": ["By the search, a change of spin on the way could lower the barrier.", "This charge needn't be the stable one at a given Fermi level.", "Without strain, one such path runs only along one line, or any equivalent one, and the search found none as low that spreads further.", "All the methods share a supercell and k-point that needn't have the host's symmetry. Where an unpaired electron has nearly equal orbitals to choose from, that can pick one or turn the dipole."], "host_crystal": {"space_group": "I4_1/amd", "a_b_c_Å": {"r²SCAN": [6.623, 6.623, 5.988], "HSE06": [6.616, 6.616, 5.966], "PBEsol": [6.616, 6.616, 5.976]}, "volume_per_atom_Å3": {"r²SCAN": 10.94, "HSE06": 10.88, "PBEsol": 10.9}, "bulk_modulus_GPa": {"r²SCAN": 223, "HSE06": 223, "PBEsol": 217}, "elastic_constants_in_r²SCAN_GPa": {"C11": 417, "C12": 66, "C13": 154, "C33": 480, "C44": 110, "C66": 49}, "band_gap_eV": {"r²SCAN": 5.24, "HSE06": 6.49, "PBEsol": 4.7}, "gap_under_pressure_meV_per_GPa": {"r²SCAN": 27.6, "HSE06": 27.5, "PBEsol": 25.8}}, "lowest_form": {"charge": 2, "net_spin_μB": 2, "structure_in_r²SCAN": {"point_group_within_0.04_Å": "2", "in_words": "One W lies between the sites, with 6 O at 2.08 to 2.13 Å, 2 Si at 2.63 Å and 2 Zr at 2.72 Å. The host's other largest moves are O by 0.38 Å, O by 0.38 Å, O by 0.34 Å and O by 0.33 Å. The largest moments, in μB, are 1.42 on W.", "nearest_atoms_Å": ["W 0.00 0.00 0.00", "O 2.03 -0.36 0.26", "O -2.03 -0.37 -0.26", "O 0.44 1.72 -1.19", "O 0.42 -1.46 -1.50", "O -0.42 -1.45 1.51", "O -0.43 1.72 1.19", "Si -1.87 -1.69 0.74", "Si 1.87 -1.69 -0.74", "Zr -1.80 1.87 -0.80", "Zr 1.81 1.87 0.80"]}, "Bader_charges_and_volumes_in_r²SCAN": "W +1.63 e and 12.2 Å³; the perfect host's O -1.52 e and 13.3 Å³; the perfect host's Si +3.32 e and 2.8 Å³; the perfect host's Zr +2.77 e and 9.6 Å³", "elastic_dipole_eV": {"r²SCAN": [27.0, 15.0, 14.3, 0.0, -2.4, 0.0], "HSE06": [26.4, 14.2, 14.8, 0.0, -2.4, 0.0], "PBEsol": [24.3, 12.5, 14.0, 0.0, -2.6, 0.0]}, "relaxation_volume_Å3": {"r²SCAN": 14.1, "HSE06": 13.8, "PBEsol": 12.9}, "relaxation_volume_with_the_Fermi_level_at_the_conduction_band_Å3": {"r²SCAN": 22.9, "HSE06": 22.6, "PBEsol": 21.2}}, "saddle": {"charge": 2, "net_spin_μB": 2, "structure_in_r²SCAN": {"point_group_within_0.04_Å": "1", "in_words": "One W lies between the sites, with 5 O at 2.00 to 2.21 Å, 1 Zr at 2.62 Å, 1 Si at 2.64 Å and 1 Si at 2.86 Å. The host's other largest moves are Zr by 0.37 Å and O by 0.36 Å. The largest moments, in μB, are 1.44 on W.", "nearest_atoms_Å": ["W 0.00 0.00 0.00", "O -0.64 1.86 -0.29", "O 1.82 -0.69 0.62", "O -1.68 -0.55 1.13", "O -0.43 -1.92 -0.76", "O 1.50 0.37 -1.58", "Zr 1.90 1.79 0.22", "Si -1.80 -1.93 0.19", "Si -1.90 1.66 -1.36"]}, "Bader_charges_and_volumes_in_r²SCAN": "W +1.61 e and 12.8 Å³", "elastic_dipole_eV": {"r²SCAN": [27.0, 28.3, 11.5, -2.4, 2.9, -2.9], "HSE06": [26.8, 27.9, 12.0, -2.5, 3.0, -2.9], "PBEsol": [23.1, 25.2, 11.2, -2.6, 3.3, -1.6]}, "relaxation_volume_Å3": {"r²SCAN": 17.4, "HSE06": 17.4, "PBEsol": 15.8}, "relaxation_volume_with_the_Fermi_level_at_the_conduction_band_Å3": {"r²SCAN": 26.2, "HSE06": 26.2, "PBEsol": 24.1}}, "hop": {"largest_moves_between_its_ends": "W by (0.2, 0.1, 0.8) Å", "barrier_eV": {"r²SCAN": 1.13, "HSE06": 1.14, "PBEsol": 1.06}, "migration_dipole_eV": {"r²SCAN": [6.0, 7.3, -2.8, -2.4, 2.9, -2.9], "HSE06": [6.5, 7.6, -2.8, -2.5, 3.0, -2.9], "PBEsol": [4.7, 6.8, -2.9, -2.6, 3.3, -1.6]}, "migration_volume_Å3": {"r²SCAN": 3.3, "HSE06": 3.6, "PBEsol": 2.9}, "slopes_of_the_barrier": {"meV_per_%_of_biaxial_strain": {"(0 0 1)": {"r²SCAN": -151, "HSE06": -159, "PBEsol": -133}}, "meV_per_%_of_strain_under_uniaxial_stress": {"[1 0 0]": {"r²SCAN": -65, "HSE06": -70, "PBEsol": -52}, "[0 1 0]": {"r²SCAN": -79, "HSE06": -82, "PBEsol": -74}}}, "classical_rates_with_an_assumed_prefactor_of_1e13_per_s": {"at_400_°C": {"log10_of_hops_per_s": {"r²SCAN": 4.6, "HSE06": 4.5, "PBEsol": 5.1}, "factor_at_1_GPa_of_pressure": {"r²SCAN": 0.7, "HSE06": 0.68, "PBEsol": 0.73}, "range_of_the_methods_in_decades": 0.6}}}, "agreement_of_the_methods": "Each of the defect's volumes and slopes has 3 methods. Of the 8 that aren't close to zero, they agree on every sign, and their range is a median 9% of the largest size.", "series_in_r²SCAN": {"hydrostatic_pressure": {"volume_change_%": [-1.5, 0.0, 1.5], "pressure_GPa": [3.48, 0.0, -3.21], "lowest_form": {"mean_distance_from_W_to_its_6_nearest_O_Å": [2.111, 2.115, 2.119]}, "saddle": {"mean_distance_from_W_to_its_5_nearest_O_Å": [2.089, 2.091, 2.093]}, "barrier_eV": [1.192, 1.125, 1.052]}, "biaxial_strain_on_(0 0 1)": {"strain_%": [-2.0, -1.0, 0.0, 1.0, 2.0], "stress_GPa": [-8.51, -4.05, 0.0, 3.64, 6.89], "volume_change_per_unit_strain": 1.36, "lowest_form": {"mean_distance_from_W_to_its_6_nearest_O_Å": [2.104, 2.109, 2.115, 2.121, 2.126]}, "saddle": {"mean_distance_from_W_to_its_5_nearest_O_Å": [2.088, 2.089, 2.091, 2.093, 2.095]}, "barrier_eV": [1.408, 1.272, 1.125, 0.97, 0.811]}, "uniaxial_stress_along_[1 0 0]_unless_another_is_named": {"strain_%": [-1.0, 0.0, 1.0], "stress_GPa": [-3.81, 0.0, 3.53], "volume_change_per_unit_strain": 0.65, "lowest_form": {"direction": ["[0 1 0]", null, "[1 0 0]"], "mean_distance_from_W_to_its_6_nearest_O_Å": [2.112, 2.115, 2.118]}, "saddle": {"direction": ["[1 0 0]", null, "[0 1 0]"], "mean_distance_from_W_to_its_5_nearest_O_Å": [2.09, 2.091, 2.091]}, "barrier_eV": [1.247, 1.125, 1.098]}}, "run_times": ["r²SCAN relaxation and search for lower states of the perfect supercell, in the DFT code (180 atoms): 416 s on 8 vCPUs (AMD EPYC).", "r²SCAN relaxation and search for lower states, in the DFT code (181 atoms): 555 s on 8 vCPUs (AMD EPYC 9755).", "r²SCAN relaxations and searches for lower states under strain of the perfect supercell, in the DFT code, 4 runs (180 atoms): 612 to 976 s each on 8 vCPUs (AMD EPYC).", "r²SCAN relaxations and searches for lower states under strain, in the DFT code (181 atoms): 3,238 s on 8 vCPUs (AMD EPYC 9755).", "r²SCAN saddle search and search for lower states, in the DFT code (181 atoms): 3,764 s on 8 vCPUs (AMD EPYC 9755).", "r²SCAN saddle searches and searches for lower states under strain, in the DFT code (181 atoms): 10,385 s on 8 vCPUs (AMD EPYC 9755).", "HSE06 relaxation and search for lower states of the perfect supercell, in the DFT code (180 atoms): 40 s on one H100.", "HSE06 relaxation and search for lower states, in the DFT code (181 atoms): 42 s on one H100.", "HSE06 saddle search and search for lower states, in the DFT code (181 atoms): 204 s on one H100.", "PBEsol relaxation and search for lower states of the perfect supercell, in the DFT code (180 atoms): 130 s on 8 vCPUs (AMD EPYC).", "PBEsol relaxation and search for lower states, in the DFT code (181 atoms): 266 s on 8 vCPUs (AMD EPYC 9755).", "PBEsol saddle search and search for lower states, in the DFT code (181 atoms): 512 s on 8 vCPUs (AMD EPYC 9755)."]}